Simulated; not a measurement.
{"subject": "Diffusion of Ni along the Σ13 (431)[-111] symmetric tilt boundary of Cu (fcc)", "series": ["Solutes and the host's own atoms diffusing along the Σ13 (431)[-111] symmetric tilt boundary of Cu (fcc), in which the moving element changes", "Diffusion of Ni along grain boundaries of Cu (fcc), in which the boundary changes", "Diffusion of Ni along the Σ13 (431)[-111] symmetric tilt boundary of metals, in which the host changes"], "method": "Plane-wave PAW r²SCAN, at a cutoff of 480 eV, with no spin–orbit coupling, zero-point energy, tunnelling or entropy. The periodic cell has 204 sites and one defect, 9.8 Å from its images. Its size is fixed, as are the atoms at its second boundary, 12.2 Å away. The perfect crystal's cell has 108 sites, and meshes that are about as dense. A learned potential proposed the defect's forms and the hops between them, some of several atoms at once, within about 4.5 Å of the boundary. An optimiser of ours then relaxed on r²SCAN's forces the forms that might be lowest, and the forms and saddles of the lowest routes, aiming at 0.03 eV/Å, on 4 k-points and with a Gaussian smearing of 0.25 eV. It passed by those of the host's hops that the potential, corrected by the case's DFT results, put about 0.3 eV or more under their route's top. Hops in which atoms pass from site to site in a ring round the cell were left out. Each relaxed hop was traced from end to end, in steps that move no atom by more than about 1 Å, so a short one may have no points but its ends and its top. No frequencies were calculated. Each energy is a single point on 25 k-points, with a search for lower electronic states, extrapolated from a smearing of 0.15 eV. There the program solves a few k-points and interpolates to the rest, and the search's trials take a coarser mesh. The other methods are such single points on r²SCAN's deciding structures, on 25 k-points, scaled to their own volume of Cu: PBEsol (360 eV, lengths × 0.9964) and RPBE (360 eV, lengths × 1.0269). Lengths, charges and moments are r²SCAN's. A route is a chain of hops that carries Ni on without end, at least partly along the named direction, and its migration barrier is its highest point over that defect's lowest form. A guest and its vacancy or extra atom travel together, within about half the cell's width, so routes on which they part are left out. Each activation energy counts from the lowest state in its own cell, so where the boundary binds the mover it can have a higher one than the crystal and still carry more. An activation energy adds the cost of forming that defect from the lowest state of Ni in the same cell, with the host's atoms taken from or given to the perfect crystal.", "known_errors": "In random cases without a gap, a second search, twice as hard and on another potential, changed the easiest direction's value by 0.03 eV on average (2% of the mean value), and by over 0.1 eV in 4 of 32, and the other direction's by 0.02 eV on average (1% of the mean value), and by over 0.1 eV in 3 of 32. In tests, mostly of metals' grain boundaries, a new search in a cell of about twice the area changed the easiest direction's value by 0.15 eV on average (8% of the mean value), and by over 0.1 eV in 7 of 12, and the other direction's by 0.13 eV on average (6% of the mean value), and by over 0.1 eV in 3 of 11. One ordered boundary or interface at 0 K isn't a real one, which is more disordered and has many routes.", "lab_check": "This sort missed its lab check, of activation energies in metals. Differences between guests in one metal were off by 0.41 eV, or 148% of their measured size. Differences between metals' self-diffusion were off by 0.50 eV, or 54% of their measured size. Most guests' measurements are of the triple product, which includes segregation, and were compared with the route's top over the guest in the perfect crystal. The median of three of our higher-energy boundaries stood for a polycrystal. Each was taken in its easiest direction, though a real polycrystal needs the harder ones too.", "clean_boundary": {"method": "r²SCAN", "crystal": "fcc", "sigma": 13, "disorientation_deg": 27.8, "energy_J_m2": 0.94, "excess_volume_A": 0.28, "work_of_separation_J_m2": 2.81, "roomiest_hole_radius_A": 1.92, "roomiest_hole_radius_in_the_bulk_A": 1.79, "repeat_in_coincidence_cells": 1, "found_by": "A search of 692 trials on interatomic potentials, ranked by the learned PET-MAD, varied the grains' slide, the boundary's number of atoms and its repeat, at the crystal's composition. r²SCAN relaxed the lowest candidates, and this is the lowest of those that ended soundly, or the simplest that ties with it. Another form lies within 3% of its energy."}, "in_the_perfect_crystal": [{"defect": "Ni on a site", "searched": {"PET-MAD": {"starts": 5, "forms": 1}, "r²SCAN": {"forms": 1}}, "forms": [{"form": "A", "Ni": {"neighbours_A": {"Cu": [2.51, 2.51, 2.51, 2.51, 2.52, 2.52, 2.52, 2.52, 2.52, 2.52, 2.52, 2.52]}, "next_atom_beyond_those_A": 3.57, "Voronoi_volume_A3": 11.3, "from_the_nearest_Cu_site_A": 0.0, "Bader_charge_e": -0.08, "moment_muB": -0.0}, "over_the_lowest_form_eV": {"r²SCAN": 0.0}}], "lowest_form_over_the_lowest_state_of_Ni_here_eV": {"r²SCAN": 0.0, "PBEsol": 0.0, "RPBE": 0.0}}, {"defect": "Ni in place of Cu, with one Cu vacancy", "searched": {"PET-MAD": {"starts": 20, "forms": 6, "paths": 10}, "r²SCAN": {"forms": 6, "paths": 2}}, "forms": [{"form": "A", "Ni": {"neighbours_A": {"Cu": [2.51, 2.51, 2.51, 2.51, 2.51, 2.51, 2.51, 2.51, 2.52, 2.52, 2.52, 2.52]}, "next_atom_beyond_those_A": 3.57, "Voronoi_volume_A3": 11.2, "from_the_nearest_Cu_site_A": 0.01, "Bader_charge_e": -0.09, "moment_muB": 0.0}, "emptiest_Cu_site_before_it_was_emptied": {"neighbours_A": {"Cu": [2.53, 2.53, 2.53, 2.53, 2.53, 2.53, 2.53, 2.53, 2.53, 2.53, 2.53, 2.53]}, "next_atom_beyond_those_A": 3.58, "Voronoi_volume_A3": 11.4}, "nearest_atom_to_that_site_now_A": 2.49, "Ni_to_that_A": 3.57, "over_the_lowest_form_eV": {"r²SCAN": 0.0}}, {"form": "B", "Ni": {"neighbours_A": {"Cu": [2.51, 2.51, 2.51, 2.51, 2.51, 2.51, 2.52, 2.52, 2.52, 2.52, 2.52, 2.54]}, "next_atom_beyond_those_A": 3.57, "Voronoi_volume_A3": 11.3, "from_the_nearest_Cu_site_A": 0.0, "Bader_charge_e": -0.08, "moment_muB": 0.0}, "emptiest_Cu_site_before_it_was_emptied": {"neighbours_A": {"Cu": [2.53, 2.53, 2.53, 2.53, 2.53, 2.53, 2.53, 2.53, 2.53, 2.53, 2.53, 2.53]}, "next_atom_beyond_those_A": 3.58, "Voronoi_volume_A3": 11.4}, "nearest_atom_to_that_site_now_A": 2.49, "Ni_to_that_A": 5.06, "over_the_lowest_form_eV": {"r²SCAN": 0.04}}, {"form": "C", "Ni": {"neighbours_A": {"Cu": [2.49, 2.49, 2.49, 2.49, 2.51, 2.51, 2.51, 2.51, 2.51, 2.51, 2.51]}, "next_atom_beyond_those_A": 3.56, "Voronoi_volume_A3": 11.9, "from_the_nearest_Cu_site_A": 0.0, "Bader_charge_e": -0.08, "moment_muB": -0.0}, "emptiest_Cu_site_before_it_was_emptied": {"neighbours_A": {"Cu": [2.53, 2.53, 2.53, 2.53, 2.53, 2.53, 2.53, 2.53, 2.53, 2.53, 2.53, 2.53]}, "next_atom_beyond_those_A": 3.58, "Voronoi_volume_A3": 11.4}, "nearest_atom_to_that_site_now_A": 2.48, "Ni_to_that_A": 2.53, "over_the_lowest_form_eV": {"r²SCAN": 0.09}}], "lowest_form_over_the_lowest_state_of_Ni_here_eV": {"r²SCAN": 1.14, "PBEsol": 1.24, "RPBE": 0.99}, "main_hops": [{"hop": 1, "between_forms": ["C", "C"], "atoms_that_move_A": [["Ni", 2.52]], "Ni_at_the_top": {"neighbours_A": {"Cu": [2.33, 2.33, 2.33, 2.33, 2.69, 2.7, 2.7, 2.7]}, "next_atom_beyond_those_A": 3.3, "Voronoi_volume_A3": 14.2, "Bader_charge_e": 0.02, "moment_muB": -0.0}, "top_over_its_two_ends_eV": {"r²SCAN": [1.05, 1.05]}, "top_over_the_lowest_form_eV": {"r²SCAN": 1.14}}], "lowest_route_in_any_direction": {"hops_in_a_repeat": 5, "repeat_A": 2.53, "highest_hop": 1, "migration_barrier_eV": {"r²SCAN": 1.14, "PBEsol": 1.14, "RPBE": 0.99}}}, {"defect": "Ni as an interstitial, or on a site beside an interstitial Cu atom", "not_calculated": "The learned potential put this defect's forms, and any routes that it found, over 1 eV above another's."}], "at_the_boundary": [{"defect": "Ni on a site", "searched": {"PET-MAD": {"starts": 30, "forms": 14}, "r²SCAN": {"forms": 11}}, "forms": [{"form": "A", "Ni": {"height_A": 3.51, "neighbours_A": {"Cu": [2.42, 2.48, 2.48, 2.48, 2.49, 2.49, 2.49, 2.52, 2.54, 2.55, 2.57, 2.61]}, "next_atom_beyond_those_A": 3.54, "Voronoi_volume_A3": 11.2, "from_the_nearest_Cu_site_A": 0.01, "Bader_charge_e": -0.09, "moment_muB": 0.0}, "over_the_lowest_form_eV": {"r²SCAN": 0.0}}, {"form": "B", "Ni": {"height_A": 4.15, "neighbours_A": {"Cu": [2.49, 2.5, 2.5, 2.51, 2.51, 2.52, 2.52, 2.53, 2.53, 2.53, 2.54, 2.6]}, "next_atom_beyond_those_A": 3.45, "Voronoi_volume_A3": 11.3, "from_the_nearest_Cu_site_A": 0.01, "Bader_charge_e": -0.07, "moment_muB": 0.0}, "over_the_lowest_form_eV": {"r²SCAN": 0.02}}, {"form": "C", "Ni": {"height_A": 0.0, "neighbours_A": {"Cu": [2.44, 2.44, 2.44, 2.45, 2.45, 2.48, 2.52, 2.52, 2.52, 2.53, 2.53]}, "next_atom_beyond_those_A": 3.28, "Voronoi_volume_A3": 11.2, "from_the_nearest_Cu_site_A": 0.0, "Bader_charge_e": -0.13, "moment_muB": 0.0}, "over_the_lowest_form_eV": {"r²SCAN": 0.06}}], "lowest_form_over_the_lowest_state_of_Ni_here_eV": {"r²SCAN": 0.0, "PBEsol": 0.0, "RPBE": 0.0}}, {"defect": "Ni in place of Cu, with one Cu vacancy", "searched": {"PET-MAD": {"starts": 292, "forms": 219, "paths": 569}, "r²SCAN": {"forms": 51, "paths": 26, "further_tops_looked_at": 12}}, "forms": [{"form": "A", "Ni": {"height_A": 3.51, "neighbours_A": {"Cu": [2.41, 2.46, 2.47, 2.48, 2.48, 2.48, 2.49, 2.52, 2.55, 2.55, 2.56, 2.66]}, "next_atom_beyond_those_A": 3.5, "Voronoi_volume_A3": 11.1, "from_the_nearest_Cu_site_A": 0.03, "Bader_charge_e": -0.09, "moment_muB": 0.0}, "emptiest_Cu_site_before_it_was_emptied": {"height_A": 0.0, "neighbours_A": {"Cu": [2.29, 2.29, 2.42, 2.42, 2.43, 2.47, 2.49, 2.5, 2.5]}, "next_atom_beyond_those_A": 3.2, "Voronoi_volume_A3": 11.4}, "nearest_atom_to_that_site_now_A": 1.84, "Ni_to_that_A": 5.33, "over_the_lowest_form_eV": {"r²SCAN": 0.0}}, {"form": "B", "Ni": {"height_A": 1.14, "neighbours_A": {"Cu": [2.27, 2.39, 2.41, 2.44, 2.46, 2.47, 2.49, 2.52, 2.58, 2.6]}, "next_atom_beyond_those_A": 3.39, "Voronoi_volume_A3": 11.6, "from_the_nearest_Cu_site_A": 0.04, "Bader_charge_e": -0.12, "moment_muB": 0.0}, "emptiest_Cu_site_before_it_was_emptied": {"height_A": 0.0, "neighbours_A": {"Cu": [2.29, 2.29, 2.42, 2.42, 2.43, 2.47, 2.49, 2.5, 2.5]}, "next_atom_beyond_those_A": 3.2, "Voronoi_volume_A3": 11.4}, "nearest_atom_to_that_site_now_A": 1.83, "Ni_to_that_A": 2.49, "over_the_lowest_form_eV": {"r²SCAN": 0.08}}, {"form": "C", "Ni": {"height_A": 2.68, "neighbours_A": {"Cu": [2.43, 2.45, 2.48, 2.5, 2.51, 2.51, 2.53, 2.55, 2.58, 2.6, 2.66]}, "next_atom_beyond_those_A": 3.44, "Voronoi_volume_A3": 12.3, "from_the_nearest_Cu_site_A": 0.09, "Bader_charge_e": -0.07, "moment_muB": 0.0}, "emptiest_Cu_site_before_it_was_emptied": {"height_A": 1.17, "neighbours_A": {"Cu": [2.33, 2.43, 2.43, 2.45, 2.46, 2.5, 2.54, 2.56, 2.57, 2.61, 2.64]}, "next_atom_beyond_those_A": 3.42, "Voronoi_volume_A3": 11.5}, "nearest_atom_to_that_site_now_A": 2.04, "Ni_to_that_A": 2.34, "over_the_lowest_form_eV": {"r²SCAN": 0.78}}, {"form": "D", "Ni": {"height_A": 1.24, "neighbours_A": {"Cu": [2.35, 2.4, 2.41, 2.45, 2.51, 2.52, 2.52, 2.56, 2.57, 2.72]}, "next_atom_beyond_those_A": 3.3, "Voronoi_volume_A3": 12.7, "from_the_nearest_Cu_site_A": 0.18, "Bader_charge_e": -0.07, "moment_muB": 0.0}, "emptiest_Cu_site_before_it_was_emptied": {"height_A": 2.75, "neighbours_A": {"Cu": [2.43, 2.43, 2.51, 2.52, 2.52, 2.53, 2.54, 2.55, 2.56, 2.57, 2.57, 2.8]}, "next_atom_beyond_those_A": 3.54, "Voronoi_volume_A3": 11.6}, "nearest_atom_to_that_site_now_A": 2.17, "Ni_to_that_A": 2.25, "over_the_lowest_form_eV": {"r²SCAN": 1.01}}], "lowest_form_over_the_lowest_state_of_Ni_here_eV": {"r²SCAN": 0.17, "PBEsol": 0.18, "RPBE": 0.13}, "main_hops": [{"hop": 1, "between_forms": ["one that isn't listed", "one that isn't listed"], "atoms_that_move_A": [["Ni", 2.53], ["Cu", 1.12]], "Ni_at_the_top": {"height_A": 0.76, "neighbours_A": {"Cu": [2.19, 2.21, 2.38, 2.41, 2.47, 2.56, 2.58, 2.61, 2.75]}, "next_atom_beyond_those_A": 3.11, "Voronoi_volume_A3": 12.0, "Bader_charge_e": -0.09, "moment_muB": 0.0}, "top_over_the_lowest_form_eV": {"r²SCAN": 1.12}}, {"hop": 2, "between_forms": ["one that isn't listed", "one that isn't listed"], "atoms_that_move_A": [["Cu", 2.49], ["Cu", 2.29]], "Cu_at_the_top": {"height_A": 0.98, "neighbours_A": {"Cu": [2.46, 2.47, 2.49, 2.49, 2.51, 2.59, 2.6]}, "next_atom_beyond_those_A": 3.0, "Voronoi_volume_A3": 14.7, "Bader_charge_e": 0.08, "moment_muB": 0.0}, "top_over_the_lowest_form_eV": {"r²SCAN": 1.15}}, {"hop": 3, "between_forms": ["one that isn't listed", "one that isn't listed"], "atoms_that_move_A": [["Cu", 2.49], ["Cu", 2.31]], "Cu_at_the_top": {"height_A": 0.97, "neighbours_A": {"Ni": [2.47], "Cu": [2.47, 2.49, 2.51, 2.52, 2.55, 2.66, 2.88, 2.98]}, "next_atom_beyond_those_A": 3.09, "Voronoi_volume_A3": 14.8, "Bader_charge_e": 0.08, "moment_muB": -0.0}, "top_over_the_lowest_form_eV": {"r²SCAN": 1.16}}, {"hop": 4, "between_forms": ["D", "C"], "atoms_that_move_A": [["Ni", 2.16]], "Ni_at_the_top": {"height_A": 1.87, "neighbours_A": {"Cu": [2.35, 2.37, 2.41, 2.45, 2.57, 2.64, 2.65, 2.74, 2.92, 2.94]}, "next_atom_beyond_those_A": 2.99, "Voronoi_volume_A3": 13.2, "Bader_charge_e": -0.02, "moment_muB": 0.0}, "top_over_its_two_ends_eV": {"r²SCAN": [0.15, 0.39]}, "top_over_the_lowest_form_eV": {"r²SCAN": 1.16}}], "lowest_route_along_[-111]": {"hops_in_a_repeat": 19, "repeat_A": {"[-111]": 2.06, "[2-57]": 5.26}, "highest_hop": 4, "migration_barrier_eV": {"r²SCAN": 1.16, "PBEsol": 1.25, "RPBE": 1.03}}, "lowest_route_along_[2-57]": {"hops_in_a_repeat": 19, "repeat_A": {"[-111]": 2.06, "[2-57]": 5.26}, "highest_hop": 4, "migration_barrier_eV": {"r²SCAN": 1.16, "PBEsol": 1.25, "RPBE": 1.03}}}, {"defect": "Ni as an interstitial, or on a site beside an interstitial Cu atom", "searched": {"PET-MAD": {"starts": 211, "forms": 44, "paths": 262}, "r²SCAN": {"forms": 23, "paths": 5, "further_tops_looked_at": 6}}, "forms": [{"form": "A", "Ni": {"height_A": 4.63, "neighbours_A": {"Cu": [2.41, 2.46, 2.47, 2.48, 2.48, 2.48, 2.52, 2.53, 2.54, 2.54, 2.58, 2.59]}, "next_atom_beyond_those_A": 3.52, "Voronoi_volume_A3": 11.1, "from_the_nearest_Cu_site_A": 0.07, "Bader_charge_e": -0.09, "moment_muB": 0.0}, "Cu_atom_farthest_off_a_site": {"height_A": 1.11, "neighbours_A": {"Cu": [2.23, 2.31, 2.39, 2.42, 2.44, 2.45, 2.52, 2.52, 2.56, 2.73]}, "next_atom_beyond_those_A": 3.26, "Voronoi_volume_A3": 11.3, "from_the_nearest_Cu_site_A": 1.15}, "Ni_to_that_A": 4.09, "host_atoms_well_off_their_sites": 2, "over_the_lowest_form_eV": {"r²SCAN": 0.0}}, {"form": "B", "Ni": {"height_A": 2.52, "neighbours_A": {"Cu": [2.37, 2.43, 2.47, 2.5, 2.5, 2.51, 2.53, 2.53, 2.54, 2.55, 2.56, 2.67]}, "next_atom_beyond_those_A": 3.44, "Voronoi_volume_A3": 11.2, "from_the_nearest_Cu_site_A": 0.16, "Bader_charge_e": -0.08, "moment_muB": 0.0}, "Cu_atom_farthest_off_a_site": {"height_A": 1.12, "neighbours_A": {"Cu": [2.23, 2.31, 2.39, 2.41, 2.44, 2.46, 2.52, 2.52, 2.56, 2.73]}, "next_atom_beyond_those_A": 3.26, "Voronoi_volume_A3": 11.3, "from_the_nearest_Cu_site_A": 1.15}, "Ni_to_that_A": 4.11, "host_atoms_well_off_their_sites": 2, "over_the_lowest_form_eV": {"r²SCAN": 0.02}}, {"form": "C", "Ni": {"height_A": 1.73, "neighbours_A": {"Cu": [2.43, 2.47, 2.49, 2.49, 2.5, 2.51, 2.53, 2.53, 2.57, 2.63, 2.68]}, "next_atom_beyond_those_A": 3.37, "Voronoi_volume_A3": 12.2, "from_the_nearest_Cu_site_A": 0.15, "Bader_charge_e": -0.05, "moment_muB": -0.0}, "Cu_atom_farthest_off_a_site": {"height_A": 1.13, "neighbours_A": {"Cu": [2.22, 2.3, 2.38, 2.41, 2.44, 2.45, 2.51, 2.52, 2.55, 2.74]}, "next_atom_beyond_those_A": 3.24, "Voronoi_volume_A3": 11.2, "from_the_nearest_Cu_site_A": 1.17}, "Ni_to_that_A": 3.72, "host_atoms_well_off_their_sites": 2, "over_the_lowest_form_eV": {"r²SCAN": 0.12}}, {"form": "D", "Ni": {"height_A": 0.01, "neighbours_A": {"Cu": [2.24, 2.24, 2.25, 2.31, 2.33, 2.33, 2.43, 2.48, 2.57, 2.59]}, "next_atom_beyond_those_A": 3.5, "Voronoi_volume_A3": 10.0, "from_the_nearest_Cu_site_A": 1.81, "Bader_charge_e": -0.21, "moment_muB": -0.0}, "over_the_lowest_form_eV": {"r²SCAN": 0.79}}], "lowest_form_over_the_lowest_state_of_Ni_here_eV": {"r²SCAN": 0.1, "PBEsol": 0.12, "RPBE": 0.11}, "main_hops": [{"hop": 1, "between_forms": ["C", "D"], "atoms_that_move_A": [["Cu", 2.36], ["Ni", 2.02], ["Cu", 1.25]], "Ni_at_the_top": {"height_A": 0.2, "neighbours_A": {"Cu": [2.21, 2.25, 2.31, 2.34, 2.38, 2.4, 2.4, 2.49, 2.64, 2.86]}, "next_atom_beyond_those_A": 3.22, "Voronoi_volume_A3": 10.8, "Bader_charge_e": -0.17, "moment_muB": 0.0}, "top_over_its_two_ends_eV": {"r²SCAN": [1.2, 0.54]}, "top_over_the_lowest_form_eV": {"r²SCAN": 1.33}}], "lowest_route_along_[-111]": {"hops_in_a_repeat": 6, "repeat_A": {"[-111]": 2.06, "[2-57]": 5.26}, "highest_hop": 1, "migration_barrier_eV": {"r²SCAN": 1.33, "PBEsol": 1.4, "RPBE": 1.16}}, "lowest_route_along_[2-57]": {"hops_in_a_repeat": 6, "repeat_A": {"[-111]": 2.06, "[2-57]": 5.26}, "highest_hop": 1, "migration_barrier_eV": {"r²SCAN": 1.33, "PBEsol": 1.4, "RPBE": 1.16}}}], "result": {"in the perfect crystal": {"carried_in_r²SCAN_by": "Ni in place of Cu, with one Cu vacancy", "activation_energy_eV": {"r²SCAN": 2.28, "PBEsol": 2.38, "RPBE": 1.98}}, "along [-111]": {"carried_in_r²SCAN_by": "Ni in place of Cu, with one Cu vacancy", "activation_energy_eV": {"r²SCAN": 1.33, "PBEsol": 1.44, "RPBE": 1.16}}, "along [2-57]": {"carried_in_r²SCAN_by": "Ni in place of Cu, with one Cu vacancy", "activation_energy_eV": {"r²SCAN": 1.33, "PBEsol": 1.44, "RPBE": 1.16}}, "segregation_energy_eV_negative_if_bound": {"r²SCAN": 0.02, "PBEsol": 0.02, "RPBE": 0.02}, "easiest_top_over_the_lowest_state_in_the_perfect_crystal_eV": {"r²SCAN": 1.35, "PBEsol": 1.46, "RPBE": 1.18}, "easiest_direction_less_the_perfect_crystal_eV": {"r²SCAN": -0.95, "PBEsol": -0.94, "RPBE": -0.82}, "agreement": "The methods agree on the sign. In r²SCAN, PBEsol and RPBE the activation energy is lower along the boundary. They span 0.13 eV, or 14% of the largest.", "with_the_segregation_energy_counted": {"about": "That difference plus the segregation energy is the change in the activation energy of the flux of Ni, while it's dilute and in equilibrium with the perfect crystal. A strongly bound one soon fills its sites, and then gains less.", "easiest_direction_less_the_perfect_crystal_eV": {"r²SCAN": -0.93, "PBEsol": -0.92, "RPBE": -0.8}, "agreement": "The methods agree on the sign. In r²SCAN, PBEsol and RPBE that flux has a lower activation energy along the boundary. They span 0.13 eV, or 14% of the largest."}, "log10_rates": {"about": "The common logarithm of (kT/h) exp(−E/kT), per second, with that activation energy as E. The prefactor is assumed, and entropies and correlation are left out, so it may be off by a few powers of ten.", "at_100_C": {"easiest direction": {"r²SCAN": -5.1, "PBEsol": -6.6, "RPBE": -2.8, "spread": 3.8}, "perfect crystal": {"r²SCAN": -17.9, "PBEsol": -19.3, "RPBE": -13.9, "spread": 5.4}}, "at_400_C": {"easiest direction": {"r²SCAN": 3.2, "PBEsol": 2.4, "RPBE": 4.5, "spread": 2.1}, "perfect crystal": {"r²SCAN": -3.9, "PBEsol": -4.7, "RPBE": -1.7, "spread": 3.0}}}}, "structures": {"of": "Ni in place of Cu, with one Cu vacancy, at the boundary, relaxed in r²SCAN", "cell_A": [[8.2576, 5.2632, 0.0], [-2.0644, 10.5264, 0.0], [0.0, 0.0, 24.3957]], "boundary_at_z_A": 12.2, "symbols": "Cu Cu Cu Cu Cu Cu Cu Cu Cu Cu Cu Cu Cu Cu Cu Cu Cu Cu Cu Cu Cu Cu Cu Cu Cu Cu Cu Cu Cu Cu Cu Cu Cu Cu Cu Cu Cu Cu Cu Cu Cu Cu Cu Cu Cu Cu Cu Cu Cu Cu Cu Cu Cu Cu Cu Cu Cu Cu Cu Cu Cu Cu Cu Cu Cu Cu Cu Cu Cu Cu Cu Cu Cu Cu Cu Cu Cu Cu Cu Cu Cu Cu Cu Cu Cu Cu Cu Cu Cu Cu Cu Cu Cu Cu Cu Cu Cu Cu Cu Cu Cu Cu Cu Cu Cu Cu Cu Cu Cu Cu Cu Cu Cu Cu Cu Cu Cu Cu Cu Cu Cu Cu Cu Cu Cu Cu Cu Cu Cu Cu Cu Cu Cu Cu Cu Cu Cu Cu Cu Cu Cu Cu Cu Cu Cu Cu Cu Cu Cu Cu Cu Cu Cu Cu Cu Cu Cu Cu Cu Cu Cu Cu Cu Cu Cu Cu Cu Cu Cu Cu Cu Cu Cu Cu Cu Cu Cu Cu Cu Cu Cu Cu Cu Cu Cu Cu Cu Cu Cu Cu Cu Cu Cu Cu Cu Cu Cu Cu Cu Cu Cu Cu Ni", "lowest_form_A": [[6.18, 1.46, 0.0], [4.1, 2.84, 0.0], [1.8, 4.2, 0.0], [1.98, 0.0, 0.0], [4.14, 0.5, 1.17], [2.09, 2.03, 1.32], [6.15, 3.35, 1.59], [6.15, 3.35, 22.8], [2.09, 2.03, 23.08], [4.14, 0.5, 23.23], [8.25, 6.72, 0.0], [6.16, 8.1, 0.0], [3.86, 9.46, 0.0], [4.05, 5.27, 0.0], [6.21, 5.77, 1.17], [4.15, 7.3, 1.32], [8.21, 8.61, 1.59], [8.21, 8.61, 22.8], [4.15, 7.3, 23.08], [6.21, 5.77, 23.23], [10.31, 11.99, 0.0], [8.23, 13.37, 0.0], [5.92, 14.73, 0.0], [6.11, 10.53, 0.0], [8.27, 11.03, 1.17], [6.22, 12.56, 1.32], [10.28, 13.88, 1.59], [10.28, 13.88, 22.8], [6.22, 12.56, 23.08], [8.27, 11.03, 23.23], [4.13, 4.71, 2.23], [6.24, 0.91, 2.4], [4.14, 2.34, 2.76], [2.03, 3.76, 3.09], [6.2, 5.16, 3.54], [2.08, 1.34, 3.82], [6.18, 2.74, 4.16], [4.11, 4.15, 4.59], [6.19, 0.32, 4.88], [4.13, 1.74, 5.23], [2.04, 3.14, 5.6], [6.18, 4.56, 5.99], [2.05, 0.72, 6.28], [6.18, 2.14, 6.67], [4.11, 3.56, 7.03], [2.04, 4.96, 7.36], [4.11, 1.14, 7.65], [2.04, 2.51, 8.09], [6.16, 3.96, 8.48], [6.2, 1.53, 9.18], [4.09, 2.93, 9.49], [1.99, 4.37, 9.81], [4.07, 0.56, 9.98], [2.07, 1.92, 10.63], [6.14, 3.31, 10.94], [4.09, 4.78, 11.05], [6.29, 5.81, 10.44], [2.04, 3.85, 12.19], [4.12, 2.45, 12.2], [6.4, 1.09, 12.22], [4.1, 4.79, 13.34], [6.14, 3.32, 13.46], [2.08, 1.93, 13.75], [4.1, 0.57, 14.4], [2.0, 4.38, 14.58], [4.1, 2.94, 14.91], [6.22, 1.54, 15.21], [2.03, 0.12, 15.71], [6.16, 3.97, 15.92], [2.05, 2.54, 16.3], [4.13, 1.15, 16.74], [2.05, 4.96, 17.03], [4.11, 3.56, 17.37], [6.19, 2.15, 17.73], [2.06, 0.73, 18.12], [6.19, 4.56, 18.41], [2.05, 3.14, 18.8], [4.14, 1.74, 19.16], [6.2, 0.32, 19.52], [4.12, 4.15, 19.8], [6.19, 2.74, 20.24], [2.08, 1.34, 20.58], [6.21, 5.16, 20.86], [2.03, 3.76, 21.31], [4.14, 2.34, 21.63], [6.24, 0.91, 22.0], [4.13, 4.71, 22.17], [6.19, 9.96, 2.22], [8.3, 6.17, 2.4], [6.2, 7.6, 2.78], [4.09, 9.02, 3.08], [8.27, 10.41, 3.52], [4.14, 6.6, 3.83], [8.25, 7.99, 4.16], [6.17, 9.39, 4.58], [8.26, 5.57, 4.88], [6.19, 6.98, 5.27], [4.1, 8.41, 5.59], [8.24, 9.8, 5.96], [4.13, 5.99, 6.31], [8.24, 7.37, 6.67], [6.16, 8.79, 7.02], [4.09, 10.24, 7.35], [6.2, 6.37, 7.77], [4.1, 7.81, 8.08], [8.2, 9.17, 8.42], [4.13, 5.4, 8.75], [6.15, 8.14, 9.51], [4.04, 9.63, 9.81], [8.27, 6.74, 9.19], [4.13, 7.18, 10.63], [8.19, 8.51, 10.9], [6.13, 10.04, 11.03], [8.29, 10.57, 12.19], [4.1, 9.1, 12.2], [6.16, 7.67, 12.2], [8.38, 6.33, 12.21], [6.14, 10.04, 13.36], [8.2, 8.52, 13.49], [4.15, 7.19, 13.78], [6.29, 5.82, 13.96], [4.06, 9.64, 14.59], [6.16, 8.15, 14.89], [8.27, 6.75, 15.19], [4.14, 5.41, 15.65], [8.22, 9.18, 15.97], [4.12, 7.82, 16.32], [6.21, 6.38, 16.62], [4.1, 10.24, 17.05], [6.17, 8.79, 17.37], [8.25, 7.38, 17.72], [4.14, 6.0, 18.09], [8.25, 9.8, 18.44], [4.11, 8.41, 18.81], [6.2, 6.98, 19.13], [8.27, 5.57, 19.52], [6.18, 9.4, 19.81], [8.25, 7.99, 20.23], [4.15, 6.61, 20.56], [8.27, 10.41, 20.87], [4.09, 9.03, 21.32], [6.2, 7.6, 21.62], [8.31, 6.17, 22.0], [6.19, 9.97, 22.18], [8.26, 15.23, 2.22], [10.37, 11.43, 2.4], [8.26, 12.86, 2.76], [6.15, 14.28, 3.08], [10.33, 15.68, 3.52], [6.2, 11.86, 3.81], [10.31, 13.26, 4.15], [8.23, 14.66, 4.57], [10.33, 10.83, 4.88], [8.25, 12.25, 5.22], [6.17, 13.66, 5.58], [10.3, 15.08, 5.94], [6.17, 11.24, 6.27], [10.31, 12.66, 6.64], [8.22, 14.07, 7.0], [6.17, 15.48, 7.35], [8.25, 11.65, 7.63], [6.17, 13.05, 8.07], [10.27, 14.46, 8.39], [6.14, 10.63, 8.69], [10.33, 12.04, 9.13], [8.22, 13.46, 9.45], [6.14, 14.87, 9.79], [8.22, 11.09, 9.97], [6.21, 12.46, 10.66], [10.26, 13.77, 10.88], [8.19, 15.31, 11.03], [10.34, 15.81, 12.19], [6.12, 14.42, 12.2], [8.24, 13.0, 12.21], [10.55, 11.62, 12.24], [8.19, 15.31, 13.36], [10.26, 13.79, 13.52], [6.22, 12.47, 13.74], [8.24, 11.1, 14.4], [6.14, 14.87, 14.59], [8.23, 13.46, 14.95], [10.34, 12.05, 15.26], [6.16, 10.64, 15.7], [10.29, 14.46, 16.0], [6.18, 13.06, 16.32], [8.26, 11.65, 16.76], [6.17, 15.48, 17.05], [8.23, 14.07, 17.41], [10.32, 12.66, 17.76], [6.19, 11.25, 18.12], [10.31, 15.08, 18.45], [6.18, 13.66, 18.82], [8.26, 12.25, 19.18], [10.33, 10.84, 19.51], [8.24, 14.67, 19.82], [10.32, 13.26, 20.25], [6.21, 11.87, 20.58], [10.34, 15.69, 20.87], [6.16, 14.29, 21.32], [8.27, 12.86, 21.64], [10.37, 11.43, 21.99], [8.26, 15.24, 22.18], [2.02, 0.11, 8.69]], "top_of_the_easiest_route_A": [[6.18, 1.46, 0.0], [4.1, 2.84, 0.0], [1.8, 4.2, 0.0], [1.98, 0.0, 0.0], [4.14, 0.5, 1.17], [2.09, 2.03, 1.32], [6.15, 3.35, 1.59], [6.15, 3.35, 22.8], [2.09, 2.03, 23.08], [4.14, 0.5, 23.23], [8.25, 6.72, 0.0], [6.16, 8.1, 0.0], [3.86, 9.46, 0.0], [4.05, 5.27, 0.0], [6.21, 5.77, 1.17], [4.15, 7.3, 1.32], [8.21, 8.61, 1.59], [8.21, 8.61, 22.8], [4.15, 7.3, 23.08], [6.21, 5.77, 23.23], [10.31, 11.99, 0.0], [8.23, 13.37, 0.0], [5.92, 14.73, 0.0], [6.11, 10.53, 0.0], [8.27, 11.03, 1.17], [6.22, 12.56, 1.32], [10.28, 13.88, 1.59], [10.28, 13.88, 22.8], [6.22, 12.56, 23.08], [8.27, 11.03, 23.23], [4.12, 4.71, 2.22], [6.23, 0.91, 2.4], [4.12, 2.34, 2.76], [2.01, 3.76, 3.09], [6.18, 5.16, 3.53], [2.05, 1.35, 3.83], [6.16, 2.75, 4.15], [4.07, 4.16, 4.59], [6.16, 0.32, 4.87], [4.09, 1.76, 5.23], [2.01, 3.15, 5.61], [6.13, 4.56, 5.97], [2.01, 0.75, 6.3], [6.14, 2.16, 6.64], [4.05, 3.58, 7.05], [1.96, 4.97, 7.34], [4.08, 1.18, 7.64], [2.06, 2.6, 8.17], [6.03, 3.9, 8.48], [1.97, 0.18, 8.71], [6.2, 1.54, 9.08], [1.87, 4.49, 9.84], [4.07, 1.08, 10.02], [1.97, 1.98, 10.61], [6.19, 3.01, 11.01], [6.36, 5.15, 12.08], [2.11, 3.79, 12.15], [4.16, 2.25, 12.35], [6.45, 0.91, 12.48], [4.19, 4.7, 13.04], [6.24, 3.22, 13.53], [2.13, 1.91, 13.82], [4.22, 0.53, 14.27], [2.11, 4.36, 14.55], [4.18, 2.93, 14.88], [6.28, 1.47, 15.25], [2.12, 0.1, 15.68], [6.24, 3.9, 15.99], [2.12, 2.53, 16.32], [4.19, 1.12, 16.69], [2.11, 4.95, 17.04], [4.17, 3.53, 17.37], [6.24, 2.1, 17.75], [2.11, 0.71, 18.11], [6.23, 4.52, 18.45], [2.09, 3.13, 18.8], [4.17, 1.72, 19.15], [6.24, 0.3, 19.52], [4.15, 4.13, 19.81], [6.22, 2.72, 20.25], [2.1, 1.33, 20.58], [6.23, 5.14, 20.87], [2.05, 3.75, 21.31], [4.15, 2.33, 21.63], [6.25, 0.9, 22.0], [4.14, 4.7, 22.17], [6.18, 9.97, 2.22], [8.29, 6.17, 2.41], [6.19, 7.6, 2.76], [4.07, 9.03, 3.08], [8.24, 10.42, 3.52], [4.12, 6.61, 3.82], [8.22, 8.0, 4.16], [6.13, 9.41, 4.58], [8.23, 5.58, 4.9], [6.16, 7.0, 5.23], [4.06, 8.42, 5.58], [8.18, 9.81, 5.95], [4.05, 6.02, 6.3], [8.22, 7.4, 6.67], [6.1, 8.8, 7.02], [4.03, 10.24, 7.36], [6.1, 6.4, 7.65], [4.02, 7.86, 8.12], [8.13, 9.18, 8.42], [3.98, 5.42, 8.74], [8.17, 6.77, 9.14], [6.0, 8.15, 9.54], [3.91, 9.75, 9.9], [6.05, 5.78, 9.95], [4.0, 6.46, 11.11], [8.14, 8.47, 10.89], [6.11, 10.01, 11.04], [8.3, 10.5, 12.13], [4.2, 8.86, 12.14], [6.26, 7.57, 12.24], [8.55, 6.29, 12.3], [6.25, 9.94, 13.37], [8.29, 8.5, 13.52], [4.23, 7.1, 13.81], [6.26, 5.76, 14.31], [4.16, 9.58, 14.56], [6.24, 8.13, 14.95], [8.34, 6.74, 15.25], [4.18, 5.33, 15.61], [8.3, 9.17, 15.98], [4.18, 7.77, 16.32], [6.25, 6.34, 16.71], [4.17, 10.2, 17.05], [6.23, 8.77, 17.4], [8.3, 7.37, 17.75], [4.17, 5.96, 18.09], [8.3, 9.79, 18.44], [4.15, 8.38, 18.81], [6.23, 6.96, 19.16], [8.3, 5.56, 19.52], [6.21, 9.38, 19.82], [8.28, 7.98, 20.24], [4.17, 6.59, 20.57], [8.29, 10.41, 20.87], [4.11, 9.01, 21.32], [6.22, 7.59, 21.63], [8.32, 6.16, 22.0], [6.2, 9.96, 22.18], [8.25, 15.24, 2.22], [10.36, 11.44, 2.41], [8.25, 12.87, 2.76], [6.14, 14.29, 3.08], [10.31, 15.69, 3.53], [6.18, 11.87, 3.82], [10.29, 13.28, 4.15], [8.2, 14.68, 4.59], [10.28, 10.85, 4.88], [8.22, 12.27, 5.22], [6.14, 13.68, 5.59], [10.26, 15.1, 5.96], [6.12, 11.25, 6.28], [10.26, 12.71, 6.64], [8.19, 14.1, 7.02], [6.09, 15.48, 7.38], [8.17, 11.67, 7.61], [6.14, 13.08, 8.09], [10.21, 14.56, 8.52], [6.08, 10.62, 8.7], [10.24, 12.07, 9.04], [8.18, 13.48, 9.48], [6.06, 14.89, 9.87], [8.14, 11.12, 9.94], [6.22, 12.4, 10.67], [10.34, 13.45, 10.96], [8.29, 15.31, 11.0], [10.52, 15.62, 11.97], [6.29, 14.3, 12.22], [8.31, 12.93, 12.26], [10.4, 11.5, 12.75], [8.34, 15.29, 13.34], [10.37, 13.8, 13.55], [6.3, 12.39, 13.81], [8.34, 11.06, 14.37], [6.23, 14.86, 14.59], [8.3, 13.44, 14.94], [10.4, 12.03, 15.29], [6.24, 10.6, 15.7], [10.37, 14.46, 15.99], [6.24, 13.03, 16.33], [8.31, 11.63, 16.75], [6.24, 15.46, 17.05], [8.3, 14.06, 17.4], [10.37, 12.65, 17.76], [6.24, 11.22, 18.12], [10.36, 15.07, 18.44], [6.22, 13.65, 18.82], [8.3, 12.24, 19.17], [10.36, 10.83, 19.52], [8.28, 14.66, 19.82], [10.34, 13.25, 20.25], [6.23, 11.86, 20.58], [10.36, 15.68, 20.87], [6.18, 14.28, 21.32], [8.28, 12.86, 21.63], [10.38, 11.42, 22.0], [8.27, 15.23, 22.17], [4.02, 3.62, 10.33]]}, "run_times": ["search for forms and paths on the learned potential PET-MAD, 29 runs (107 to 205 atoms): 1 to 5,309 s each on 8 vCPUs (AMD EPYC, AMD EPYC 9755).", "search for forms and paths on the learned potential PET-MAD, 3 runs (203 to 205 atoms): 46 to 12,799 s each on 16 vCPUs (AMD EPYC 9755, Intel Xeon 6975P-C).", "force constants on the learned potential PET-MAD, from which DFT's optimiser starts, 72 runs (203 to 205 atoms): 62 to 353 s each on 8 vCPUs (AMD EPYC 9755).", "r²SCAN relaxations of forms, paths and saddles in the DFT code, 77 runs (203 to 205 atoms): 17 to 152 s each on one H100.", "r²SCAN single point, with a search for lower electronic states, in the DFT code, 17 runs (203 to 205 atoms): 47 to 69 s each on one H100.", "PBEsol stresses of the perfect crystal, for its lattice, in the DFT code (1 atoms): 4 s on 16 vCPUs (AMD EPYC).", "PBEsol single point, with a search for lower electronic states, in the DFT code, 8 runs (203 to 205 atoms): 32 to 41 s each on one H100.", "RPBE stresses of the perfect crystal, for its lattice, in the DFT code (1 atoms): 5 s on 16 vCPUs (AMD EPYC).", "RPBE single point, with a search for lower electronic states, in the DFT code, 8 runs (203 to 205 atoms): 34 to 55 s each on one H100.", "PBEsol single point, with a search for lower electronic states, in the DFT code, 5 runs (107 to 204 atoms): 20 to 28 s each on one H200.", "RPBE single point, with a search for lower electronic states, in the DFT code, 5 runs (107 to 204 atoms): 22 to 30 s each on one H200.", "r²SCAN relaxations of forms, paths and saddles in the DFT code, 8 runs (107 to 108 atoms): 525 to 1,811 s each on 8 vCPUs (AMD EPYC, Intel Xeon).", "r²SCAN single point, with a search for lower electronic states, in the DFT code, 5 runs (107 to 108 atoms): 26 to 34 s each on one H200.", "r²SCAN single point, with a search for lower electronic states, in the DFT code (108 atoms): 338 s on 16 vCPUs (AMD EPYC).", "PBEsol single point, with a search for lower electronic states, in the DFT code (108 atoms): 311 s on 8 vCPUs (AMD EPYC).", "RPBE single point, with a search for lower electronic states, in the DFT code (108 atoms): 339 s on 8 vCPUs (AMD EPYC)."]}